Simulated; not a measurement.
{"formula": "CaTe", "space_group": "Fm-3m", "property": "relaxed structure and ground state", "method": {"name": "RPBE", "program": "dft", "in_general": "The crystal is relaxed with density functional theory in a plane-wave PAW code, using RPBE, a GGA functional, with spin. DFT starts from a learned potential's guess (PET-MAD or PET-OMat) where that lies near the starting structure, and from the starting structure too where the guess goes far. A few collinear magnetic orders are tried wherever a moment survives, and the relaxation keeps the starting symmetry unless such an order lowers it. All this is at 0 K, for perfectly ordered crystals, without zero-point energy, spin–orbit coupling, a Hubbard U or long-range dispersion forces.", "caveats": ["Spin–orbit coupling, which is left out, may narrow this gap. In our tests on 257 tellurides, pooled over methods from PBE and r²SCAN to hybrids and G₀W₀, it took 0.2 eV off the gap in the median, and up to 0.6."]}, "structure": {"cell": {"a": 6.487}, "sites": [["Ca", "4a", 0, 0, 0], ["Te", "4b", 0.5, 0.5, 0.5]], "relaxed_in": "RPBE", "starting_structure": "a measured one from the Crystallography Open Database", "before_relaxation": {"space_group": "Fm-3m", "cell": {"a": 6.345}, "sites": [["Ca", "4a", 0, 0, 0], ["Te", "4b", 0.5, 0.5, 0.5]]}}, "values": {"volume_Å3_per_atom": 34.12, "density_g_per_cm3": 4.08, "formation_energy_eV_per_atom": -1.624, "band_gap_eV": 1.76, "least_direct_gap_eV": 2.76, "magnetic_order": "none"}, "measured": ["Measured at an unlisted temperature: a = 6.345 Å (Wyckoff, Crystal Structures, volume 1, 1963; COD 9008608). The relaxed volume is 6.9% larger."], "notes_on_the_results": {"notes": ["Relaxed CaTe: space group Fm-3m, 2 atoms in the primitive cell, 34.12 Å³ per atom, 4.08 g/cm³", "Neighbours: Ca has 6 Te at 3.24 Å [CaTe₆ octahedron]. Te has 6 Ca at 3.24 Å.", "Formation energy: −1.624 eV per atom, from fcc Ca (space group Fm-3m) and trigonal Te (space group P3_121).", "Magnetism: no moments survive from a start with parallel spins.", "Band gap (RPBE): 1.76 eV, indirect, from Γ to X. The least direct gap is 2.76 eV, at X. Spin–orbit coupling, which is left out, may narrow this gap. In our tests on 257 tellurides, pooled over methods from PBE and r²SCAN to hybrids and G₀W₀, it took 0.2 eV off the gap in the median, and up to 0.6."]}, "run_times": {"this_calculation": ["RPBE single point, 2 runs (2 atoms): 1 s (5×5×5 k-mesh, spin-polarised) and 1 s (8×8×8 k-mesh) on 4 vCPUs (AMD EPYC).", "RPBE relaxation (2 atoms, 5×5×5 k-mesh, 4 steps): 2 s on 4 vCPUs (AMD EPYC).", "RPBE single point with band energies, 4 runs (2 atoms, 5×5×5 k-mesh): from 1 s (bands at 47 k-points) to 1 s (bands at 4 k-points) on 4 vCPUs (AMD EPYC), summing to 4 s.", "Together these used 32 vCPU-seconds."]}}